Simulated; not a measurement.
{"formula": "Zr3SiN", "space_group": "Cmcm", "property": "orbital make-up of the electronic states", "method": {"name": "r²SCAN, with Löwdin's projections of the states", "program": "our DFT code", "known_error": "In our tests on 61 crystals, our DFT code and VASP agreed within 0.05 eV on a centre and 1 point on a share nine times in ten, but another choice of orbitals often changes a share by 10 to 60% of itself, and typically moves a centre by 0.1 eV, or by 0.3 for an early metal's d and 0.7 for a metal's p."}, "notes": ["Our DFT code projects the states on free atoms' orbitals, made orthogonal by Löwdin's method, and our own script averages over energy, so counts and shares are approximate.", "A shell's centre is the mean energy of the middle 80% of its filled states, over all its element's atoms, and its marks are the means around their 10% and 90% points. Its count includes its share of the bonds, so a formally empty shell has one too.", "What a shell has below the lowest energy that is counted, as in the 2s bands of N, O and F, is left out, so its count can be short.", "Energies are from the Fermi level, and states are counted down to −12 eV. A shell may have gaps between its marks, so its centre is a mean and needn't be a level. Weight in a distant band can pull a mark far out, and the centre too.", "Densities of states are of both spins, and are converged to about 5%, except beside narrow peaks and in dips. Those at the Fermi level are averaged over about 0.1 eV, so beside a steep edge they take in its tail.", "The rest of the states lies in shells that aren't named, such as most elements' outer s, or in no orbital, as between the atoms. Most metals' empty p shells aren't projected on, so their neighbours' counts and shares take in part of that weight."], "values": {"filled_shells": {"Zr 4d": {"electrons_per_atom": 2.9, "centre_eV": -2.18, "lower_mark_eV": -5.6, "upper_mark_eV": -0.4}, "Si 3p": {"electrons_per_atom": 3.0, "centre_eV": -2.7, "lower_mark_eV": -4.3, "upper_mark_eV": -1.2}, "N 2p": {"electrons_per_atom": 4.1, "centre_eV": -4.68, "lower_mark_eV": -5.5, "upper_mark_eV": -3.2}}, "states_at_the_fermi_level_per_eV_per_atom": 0.43, "mean_states_per_eV_per_atom_in_ranges_from_the_fermi_level": {"−1.5 to 0 eV": 0.68, "−0.3 to 0 eV": 0.53, "0 to 0.3 eV": 0.33, "0 to 1.5 eV": 0.42}, "shares_at_the_fermi_level_percent": {"Zr 4d": 84, "Si 3p": 7, "N 2p": 2, "the rest": 7}, "states_at_the_fermi_level_per_eV_per_atom_of_its_element": {"Zr 4d": 0.6, "Si 3p": 0.14, "N 2p": 0.053}}, "structure": {"cell": {"a": 3.473, "b": 11.118, "c": 8.604}, "sites": [["Zr", "4c", 0, 0.0594, 0.25], ["Zr", "8f", 0, 0.3689, 0.0528], ["Si", "4c", 0, 0.7465, 0.25], ["N", "4a", 0, 0, 0]], "relaxed_in": "r²SCAN", "starting_structure": "a calculated one, made by putting other elements into a structure from the Materials Project or the Crystallography Open Database and relaxing it with the learned potential PET-OMat"}, "ground_state": {"method": "r²SCAN", "program": "our DFT code", "energy_above_hull_meV_per_atom": 0, "magnetic_order": "none"}, "notes_on_the_results": {"notes": ["Within 1.5 eV of the Fermi level the density of states, per eV and atom and averaged over about 0.1 eV, is highest (0.83) at −1.15 eV. It stays above half of that from −1.48 to +0.03 eV. Within 1.5 eV of the Fermi level it is lowest (0.26) at +0.35 eV."]}, "run_times": {"this_property": ["Our DFT code, r²SCAN single point with density of states (10 atoms, 484 k-points, 3,200-point k-mesh for the density of states): 15 s on 16 vCPUs (AMD EPYC)."]}}